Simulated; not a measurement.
{"formula": "UNpBr6", "space_group": "C2/m", "property": "band gap", "method": {"name": "HSE06, without phonons or spin–orbit coupling", "program": "dft", "known_error": "We have no test on such magnets, and in our tests on four magnetic dioxides of actinides HSE06 missed the measured gap by 0.3 eV on average."}, "notes": ["Whether the gap is direct is judged in the zone of the magnetic cell, which is twice as large as the crystal's primitive cell and folds its bands.", "Spin–orbit coupling, which is left out, splits a partly filled f shell, and may change this gap markedly.", "The remaining notes are on the crystal's structure and ground state.", "A partly filled 5f shell has several states in r²SCAN, and a calculation can end in one that is up to 0.1 eV per atom above the lowest, with another gap and another ranking of the magnetic orders.", "The ground state's moments on uranium and neptunium are the spins alone, without the orbital moments that spin–orbit coupling brings. The real moments on uranium and neptunium, and their order, may be quite different, or they may vanish.", "r²SCAN puts the filled 5f levels of uranium and neptunium too high and the empty ones too low, so the real gap may be much wider than r²SCAN's, as it was by 1.5 to 2 eV in our tests of three dioxides.", "r²SCAN+rVV10 can choose the wrong magnetic order, or give one to a crystal that really has none."], "caution": "The crystal's structure or ground state is in some doubt; see the notes after the results.", "values": {"band_gap_eV": 2.49, "gap_type": "direct", "least_direct_gap_eV": 2.49, "band_gap_with_spin_orbit_eV": null}, "structure": {"cell": {"a": 7.193, "b": 11.673, "c": 7.201, "beta": 106.57}, "sites": [["U", "2a", 0, 0, 0], ["Np", "2d", 0, 0.5, 0.5], ["Br", "4i", 0.25, 0, 0.7488], ["Br", "8j", 0.2516, 0.1675, 0.2505]], "relaxed_in": "r²SCAN+rVV10", "starting_structure": "a calculated one from the Alexandria database"}, "ground_state": {"method": "r²SCAN+rVV10", "program": "dft", "energy_above_hull_meV_per_atom": 106, "band_gap_eV": 0.95, "band_gap_with_spin_orbit_eV": 0.9, "magnetic_order": "antiferromagnetic", "kind_of_order_is_decided_in_this_method": false}, "notes_on_the_results": {"notes": ["HSE06 with spin–orbit coupling isn't set up here for magnets. The change that the coupling makes in r²SCAN+rVV10 would leave a gap of 2.44 eV, but what it does to this partly filled shell there needn't hold in HSE06.", "The remaining notes are on the crystal's structure and ground state.", "The magnetic order is undecided, since the lowest states are too close to rank with confidence.", "An earlier run with moments ended about 31 meV per atom below the ground state that is given, in a state of the electrons that the final runs didn't find again. So the crystal's energy is probably too high by about that, and the differences between its magnetic orders are in doubt."]}, "run_times": {"this_property": ["HSE06 single point with band energies, with its SCF unconverged, 2 runs (16 atoms, 18 k-points, bands at 8 k-points, spin-polarised): 66 s to 2.2 min each on 32 vCPUs (Intel Xeon).", "PBEsol+U single point, with its SCF unconverged (16 atoms, 4 k-points, spin-polarised): 3.8 min on 4 vCPUs (Intel Xeon).", "PBEsol+U single point, 2 runs (16 atoms, 4 k-points, spin-polarised): 23 s to 6.7 min each on 4 vCPUs (Intel Xeon).", "PBEsol+U search for the lowest filling of the orbitals (16 atoms, 4 k-points, spin-polarised, light settings): 78 s on 4 vCPUs (Intel Xeon).", "HSE06 single point with band energies (16 atoms, 18 k-points, bands at 8 k-points, spin-polarised): 14 min on 32 vCPUs (Intel Xeon).", "Together these used 10 vCPU-hours."]}}